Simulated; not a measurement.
{"formula": "GaAlSb2", "space_group": "I-42d", "property": "point defect", "of": {"defect": "Sb on Ga's site"}, "method": {"name": "HSE06 supercell at one k-point, with the atoms held where r²SCAN+rVV10 left them after a search in PBEsol, and corrected for its size", "program": "VASP 6.6.1, with our DFT code for the band gap and the permittivities, and pydefect 0.10.1 for the correction", "known_error": "This sort of defect wasn't checked systematically, but donors' levels deeper than 0.1 eV were 0.3 eV from measured ones on average, and anion vacancies' 0.5 eV."}, "notes": ["Charges from +2 to −4 were calculated, in a supercell of 48 atoms whose images lie 11.5 Å apart. There, at one mean-value k-point, away from Γ, VASP relaxed 25 defect structures with PBEsol, and then, with r²SCAN+rVV10, the best at each charge that the defect held. A relaxation stops, often at its first step in the second functional, once it is predicted to gain under 4 meV more in the first or 8 meV in the second, and that gain is counted. One that runs out of steps may have up to 50 meV left. The size correction (after Kumagai and Oba) uses a static permittivity of 13.4 to 13.5 by axis.", "Only the nearest neighbours are listed, so longer bonds may be left out.", "The remaining notes are on the crystal's structure and ground state.", "Without spin–orbit coupling, a narrow gap in r²SCAN+rVV10 of a compound of Sb, Te, Hg or Tl can be too wide as well as too narrow.", "With spin–orbit coupling a gap in r²SCAN+rVV10 is usually too narrow, so it needn't be nearer the real one than the gap without."], "structure": {"cell": {"a": 6.141, "c": 12.228}, "sites": [["Ga", "4a", 0, 0, 0], ["Al", "4b", 0, 0, 0.5], ["Sb", "8d", 0.2476, 0.25, 0.125]], "relaxed_in": "r²SCAN+rVV10", "starting_structure": "a calculated one from the Alexandria database"}, "values": {"host_band_gap_eV": 1.42, "stable_charges": [2, 1, 0], "transition_levels": [{"charges": "+2/+1", "above_valence_band_eV": 0.45, "below_conduction_band_eV": 0.97}, {"charges": "+1/0", "above_valence_band_eV": 0.84, "below_conduction_band_eV": 0.58}]}, "ground_state": {"method": "r²SCAN+rVV10", "program": "our DFT code", "energy_above_hull_meV_per_atom": 3, "magnetic_order": "none"}, "notes_on_the_results": {"notes": ["VASP then ran HSE06 on six of the defect's structures and on the perfect cell, with the atoms held. Those are the states that were stable in r²SCAN or might become so, and the hybrid hasn't tested any other charge. The valence-band top is the perfect cell's highest level, moved by r²SCAN's step from its k-point to the true top, and the gap of 1.4 eV is HSE06's by our DFT code. These values leave out spin–orbit coupling, which narrows the ground state's gap by 0.21 eV.", "As the Fermi level rises through the gap, the defect's charge goes from +2 to +1, then 0. (+2/+1) lies 0.45 eV above the valence-band top and 0.97 eV below the conduction-band bottom. (+1/0) lies 0.84 eV above the valence-band top and 0.58 eV below the conduction-band bottom. No negative state was found to be stable in the gap (though the crossing (0/−1) lies only 0.07 eV inside the conduction band).", "Counting from the valence-band top, the study from r²SCAN+rVV10's energies, in the same gap, has (+2/+1) at 0.32 eV; (+1/0) at 0.72 eV; (0/−1) at 1.32 eV; (−1/−2) at 1.39 eV.", "At a charge of +2, it has 4 Sb at 2.84 Å, where Ga had 4 Sb at 2.65 Å. At a charge of +1, with one unpaired electron and 82% of the atoms' spin on five Sb, it has 4 Sb at 2.88 Å, where Ga had 4 Sb at 2.65 Å. At a charge of 0, it has 4 Sb at 2.90 to 2.95 Å, where Ga had 4 Sb at 2.65 Å."]}, "run_times": {"this_property": ["Our DFT code, r²SCAN single point, 2 runs (8 atoms): 7 s (36 k-points) and 7 s (200 k-points) on 4 vCPUs (AMD EPYC).", "Our DFT code, r²SCAN single point with band energies, 3 runs (8 atoms): from 7 s (75 k-points, bands at 4 k-points) to 10 s (36 k-points, bands at 49 k-points) on 4 vCPUs (AMD EPYC), summing to 25 s.", "Our DFT code, HSE06 single point with band energies (8 atoms, 75 k-points, bands at 5 k-points): 89 s on 16 vCPUs (AMD EPYC).", "Our DFT code, r²SCAN DFPT Γ-point phonons, permittivity and Born charges with their ground state (8 atoms, 5×5×5 k-mesh, 9×9×9 k-mesh for the density and further k-points of its own for the field's response): 80 s on 16 vCPUs (AMD EPYC).", "pydefect, finite-size charge corrections, 31 runs: 2 to 3 s each on 4 vCPUs, summing to 63 s.", "Its runs, timed or not, include those on the perfect crystal, and the semilocal search for the defect's structures."]}}